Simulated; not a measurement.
{"film": "Mo", "face": "Mo(110)", "precursor": "MoO2F2", "co_reactants": ["(CH3)3CNH2"], "about": "A calculated cycle of thermal atomic layer deposition (ALD), in growth on one face of the film itself, so it says nothing of nucleation on another material. Its values are calculated, and use a measurement only where they say so. The precursor and the process may never have been tried, and volatility wasn't calculated. * marks an adsorbed species, (g) a gas and (s) a solid. Formulas show which atoms are joined, and no multiple bonds.", "caveat": "In rev-vdW-DF2's tests of this slab with Cl, CO and an adatom, a finer k-mesh than the energies' moved an energy of adsorption by up to 0.03 eV (1.5%), a wider cell (where the site was the same) by 0.02 eV (0.8%), and more held layers by 0.02 eV (0.9%), where the percentages are of those energies' mean size.", "series": ["Thermal ALD on Mo(110) with (CH3)3CNH2, in which the metal's precursor changes", "Thermal ALD on Mo(110) from MoO2F2, in which the co-reactant changes", "Thermal ALD from MoO2F2 and (CH3)3CNH2, in which the film or its face changes"], "conditions": "MoO2F2 at 10 Pa for 2 s, then (CH3)3CNH2 at 100 Pa for 10 s, each followed by 5 s in vacuum.", "method": {"slab": "The slab was cut from the crystal at rev-vdW-DF2's lattice (a = 3.149 Å), and is 6.7 Å thick, with its lowest 50% of atoms held.", "dft": "Plane-wave PAW DFT in our DFT code. Each adsorbed fragment and each step was calculated alone on a slab about 11 to 14 Å wide. Learned potentials proposed poses and paths, and rev-vdW-DF2 gave the structures and the adsorbates' harmonic vibrations. r²SCAN+rVV10, optB88-vdW and RPBE are single points on those. optB88-vdW is close kin to rev-vdW-DF2, so their agreement shows little. RPBE has no dispersion, and can leave a molecule unbound on those structures, which acts as a false barrier to its landing, so its kinetics means little for bulky precursors.", "network": "The steps were listed by rule: the loss of each ligand, the scissions of small fragments, chosen transfers of H and of ligands, and the ways to volatile products. A step outside that list may be faster. A metal complex or silane that any of our cycles doses is taken only in the pose in which it lands, even where a step makes it on the face. Some have a form that is lower by 0.2 to about 2 eV, so such a step can be far too slow. A larger ligand breaks down only by the one or two routes that a rough search with the learned potential PET-MAD found easiest, and takes H in one order. That choice matters: for one Ru precursor, adding other cycles' carbon fragments cut the growth 7 to 600 times, and the precursor's own deposition thousands of times.", "rates": "Harmonic transition-state theory, on the adsorbates' own modes less a saddle's lowest, with those under 50 cm⁻¹ raised to that, and ideal gases with their full entropy. There's no tunnelling, and equivalent paths count once. Diffusion and a molecule's landing in its adsorbed state are assumed to have no barrier. An atom joins or leaves a solid, with no barrier, as a bare adatom. On a flat face a lone one usually lies well above the solid, so the last ligand may leave more easily at a real step or island. A metal atom can also do so with one of the face's O, as at a kink, and in a further run with one halogen. Either can give etching, which may or may not be real. Where DFT's layers of a compound film's own elements, or of Al or Zn, gather into islands, atoms also pass straight between those and the solids, which can speed etching as well as growth, though a step's values are a lone adatom's. Other atoms first have to leave theirs.", "simulation": "Our own mean-field rate equations, with 15 sites a nm² and nothing fitted to measurements, ran from the clean face for up to 100 cycles. Residues can go on building up for thousands, so even a growth that isn't marked as still changing may later fall, or stop. By-products never return, one with a metal, Si or B but no C or H leaves no faster than its vapour pressure in that functional allows (where it isn't also a reactant, and the calculated solids and 100 Pa of O2 can make it up; RPBE's is often many powers of ten above the others', and can give false etching), and the face keeps its structure. In a cycle, residues stay on top and block the face, and a solid that their chemical potentials favour is only noted. The precursor was also run by itself, on the steps that all its cycles on this face share, and once more with its metal's carbides, nitrides, oxides and phosphides free to grow and one atomic layer of the film within reach. Any carbon of its own can also become graphite, with no barrier, in a third such run, and in no other. In those three its own O, and its N except on a nitride, are crowded as its other fragments are. No other solid has a surface of its own, so the model can miss the growth of an oxide that ends a real window. The cycles ended sooner only where they repeated exactly, or were very slow to integrate. Any others are marked as still changing if their deposit varied by over 5% plus 0.005 atoms a nm² in the last 30, unless they swing. A swing's mean can depend on the time steps. Bare foreign adatoms that are under 1e-20 a site name no solid, unless the face also holds islands of them, or bare carbon chains.", "crowding": "A fragment's binding weakens as in DFT's layers of it, or of one with the same two or more atoms other than H, and steeply beyond the densest, which a small cell can make too sharp for a large ligand. Any other, and NH3, is raised by the layer's spreading pressure times its van der Waals footprint, and if it's volatile by at most its binding. Any attraction in DFT's layers is left out, unless single atoms gather into islands. A gas with a calculated vapour pressure counts as volatile above 1e-4 Pa, a sharp switch that can itself start or stop the growth. Only this cycle's own layers lend their curves, so another cycle on this face may crowd the same fragment differently. A molecule that may lie on top of the layer takes almost no room, so one that evaporates slowly can pile up past a layer. A metal complex's saddle is raised as its reactants are, and any other by the mean of its two sides. There are no hydrogen bonds between unlike species, so NH3 and H2O are hindered too much. In 5678 of our rev-vdW-DF2 calculations of a fragment or a saddle in a layer of another, made after this rule was chosen, the mean rise was 0.52 eV, and 0.80 eV by this rule, whose mean error was 0.50 eV (77% of the rises' mean size). 40% of those layers were of O, CO, Cl or F, and 75% on pure metals. A full layer can jam, since a step's products need their whole size in it, which can give a false lack of growth. Growth can be very sensitive to those sizes: making one residue 7% smaller cut one cycle's a hundredfold, and giving fragments that differ only in H their own sizes, in place of one, moved some onsets by over 200 K, in several functionals alike. The model also assumes that H crowds only H, that bare metal atoms crowd only each other, that a co-reactant's own O, N, halogen, Si, B, Al or Zn species crowd only each other (but for O beside a halide or oxide precursor), and that all the rest crowd each other. In DFT's layers those groups do crowd each other. The assumption stands in for a real layer's defects and for reactions on top of it, so the groups' amounts can add up to more than a real face holds. One further run has a single group. Where a layer was calculated in two cells, and its lone fragment binds more strongly in the wider one than in the narrower, that gain is left out, as is any smaller repulsion."}, "checks_against_measurements": ["This model missed our pass mark against published processes (70% of each outcome right, and temperatures within 50 K, better than guessing their median and 75% in order). So did an earlier version, whose cases guided its changes. It ran at its own doses, on flat faces, and is fitted to no case, but wasn't built blind to any. Growth counted, self-limited or not, at any temperature that the paper tried, unless one foreign solid stayed favoured. The figures are rev-vdW-DF2's. Its new cases are too few for a pass. Of 6 processes that grew the metal, it grew it in 3, but all of those are just old cases with one more dose. In 6 that grew an oxide or a nitride, it grew no metal, but nothing else either. For 7 precursors, its temperatures of decomposition were a mean 219 K from the published ones (42% of the absolute temperature; +162 K with its sign), or 120 K (23%; +40 K) if their carbon can become graphite, against 85 K for guessing their median. Many of the published ones are only upper bounds, and one is disputed. On the old cases, which are no test of the changes, it grew the metal in 19 of the 24 that did (RPBE in 4, and rev-vdW-DF2 in 2 if every adsorbate crowds every other), and wrongly in 3 of the 11 that didn't. It was off by 78 K (16%; +58 K) in 18 lowest reported temperatures of growth, against 47 K for guessing, and by 267 K (50%; +255 K) in 8 of decomposition, or 126 K (24%; +37 K) with graphite, against 86 K. Temperatures outside 50 to 650 °C count as those ends, and without graphite 9 of the 15 precursors didn't decompose below 650 °C. Most of the processes that grew the metal burn the ligands of Ru, Rh or Ir, and none confirms the model's growth from a chloride, or of a silicide or an aluminide.", "Against the tabulated enthalpies of 26 whole reactions of 12 precursors (halides, carbonyls and RuO₄), for each molecule of precursor, the mean absolute error was 1.57 eV (47% of the mean size) in rev-vdW-DF2, 1.59 (47%) in r²SCAN+rVV10, 1.94 (57%) in optB88-vdW and 1.76 (52%) in RPBE. Every one was too far uphill in every method, so the methods' spread doesn't show this error. VASP repeated three of them in all but RPBE, and was a further 0.05 to 0.36 eV uphill (2% to 13% of the error). In rev-vdW-DF2, 93 differences between them of over 0.3 eV (5.1 on average) were 15% off, and 95% had the right sign. So rev-vdW-DF2 missed our pass mark (0.5 eV and 15%). For 3 that burn two precursors' ligands, the mean absolute error was 5.53 eV (8.9% of the mean size) in rev-vdW-DF2, 4.46 (7.1%) in r²SCAN+rVV10, 5.67 (9.1%) in optB88-vdW and 4.88 (7.8%) in RPBE. So rev-vdW-DF2 missed our pass mark (the same).", "Against 15 barriers of small molecules on Ru, Rh, Ir and NiAl, derived from measurements (three are those of functionals that match molecular beams, one of them RPBE), the mean absolute error was 0.41 eV (46% of the mean size) in rev-vdW-DF2, 0.50 (55%) in r²SCAN+rVV10, 0.35 (39%) in optB88-vdW and 0.16 (18%) in RPBE. On average rev-vdW-DF2 put the 7 from the gas 0.56 eV (77%) too low, the 5 splittings on the surface 0.29 eV (31%) too low and the 3 recombinations 0.28 eV (22%) too high. In rev-vdW-DF2, 29 differences between them of over 0.2 eV (0.87 on average) were 58% off, and 86% had the right sign. So rev-vdW-DF2 missed our pass mark (0.2 eV and 25%, with differences under 50% off and 85% right in sign). RPBE met it. Trends between faces are barely tested. No measured case had a halogen, a precursor or a large ligand, or was on Mo or a silicide.", "Against 9 binding energies of H, O and small molecules on Ru, Rh and Ir, derived from measurements, the mean absolute error was 0.33 eV (29% of the mean size) in rev-vdW-DF2, 0.49 (43%) in r²SCAN+rVV10, 0.33 (29%) in optB88-vdW and 0.29 (25%) in RPBE. In rev-vdW-DF2, all of them were too strong. RPBE's error is mostly that of NH₃ and two alkanes, which it binds too weakly or not at all. In rev-vdW-DF2, 7 differences between them of over 0.2 eV (0.61 on average) were 25% off, and 100% had the right sign. So rev-vdW-DF2 missed our pass mark (0.2 eV and 25%, with differences under 50% off and 85% right in sign). Trends between faces are barely tested. No measured case had a halogen, a precursor or a large ligand, or was on Mo or a compound."], "this_network": {"fragments": 120, "steps": {"with a saddle": 219, "with no saddle on their lowest proposed path": 4, "with an estimated top": 5, "dropped, since a fragment of theirs falls apart by itself": 1}, "layers": 17}, "how_steps_are_given": "Each functional's list is the reaction energy and the barrier (electronic, in eV), and log10 of the rate constant per second at 200, 300 and 400 °C. All are for the bare face, and count from reactants that lie apart, so crowding changes them. A rate is the constant times each reactant's coverage, and a landing's is for one site at its dose's pressure. The bonds and the prefactor are rev-vdW-DF2's, and the prefactor goes with the electronic barrier at 300 °C. The lists of fastest steps rank only scissions, chosen transfers and desorption, and not additions or most other reverse steps, which may be faster.", "cycle": {"simulation": "rev-vdW-DF2's at 400 °C", "outcome": "no growth of Mo, with solid MoO2 favoured", "route": "A closed route for one unit of film, which doesn't run at any useful rate. It's pieced together from the commonest steps in any of that simulation's cycles, with a preference for taking up a co-reactant and for ordinary by-products.", "net": {"reaction": "MoO2F2(g) + 0.24 (CH3)3CNH2(g) → Mo(s) + 0.96 CO2(g) + 0.04 N2(g) + 0.16 NH3(g) + 0.08 H2O(g) + 2 HF(g)", "electronic energy, and free energy at 200, 300 and 400 °C with each gas at 1 bar, in eV": {"rev-vdW-DF2": [1.77, 0.5, 0.25, 0.0], "r²SCAN+rVV10": [1.84, 0.57, 0.32, 0.06], "optB88-vdW": [2.02, 0.75, 0.49, 0.24], "RPBE": [1.92, 0.65, 0.4, 0.14]}, "agreement": "The functionals agree on the sign at 300 °C, where they differ by up to 0.24 eV, or 66% of its mean size.", "by_other_methods": {"about": "Enthalpy at 298 K, partly from measurement. The gases and the solid's free atoms are in each method, in Gaussians, with rev-vdW-DF2's vibrations. The atoms condense by their elements' measured enthalpies of sublimation (CRC Handbook, 2000), and a compound forms from its elements in rev-vdW-DF2. It has no spin–orbit coupling, whose lowering of a heavy atom would put deposition further downhill. No rate or simulation uses it. Against the tabulated enthalpies of 12 reductions of gaseous halides and oxides by H₂, the mean absolute error was 0.46 eV (20% of the mean size) in ωB97M-V, 0.55 (23%) in ωB97M(2) and 0.35 (15%) in CCSD(T). So ωB97M-V missed our pass mark (0.5 eV and 15%). On the 26 reactions by which the slabs' methods were checked, the mean absolute error was 0.72 eV (21% of the mean size) in ωB97M-V, 0.85 (25%) in ωB97M(2) and 0.32 (9.4%) in CCSD(T). On the 3 that burn ligands, the mean absolute error was 1.68 eV (2.7% of the mean size) in ωB97M-V, 1.68 (2.7%) in ωB97M(2) and 0.32 (2.1%) in CCSD(T) (on the 1 that gave a value). No scored case had Rh or Ir.", "enthalpy_at_25_°C_eV": {"CCSD(T)": 0.31, "ωB97M-V": 0.03, "ωB97M(2)": 0.81}}}, "doses": [{"dose": "MoO2F2", "sum": "MoO2F2(g) → Mo(s) + 2 F* + 2 O*", "steps": [{"step": "MoO2F2(g) → MoO2F2*", "rev-vdW-DF2": [-4.05, 0.0, 3.8, 3.8, 3.7], "r²SCAN+rVV10": [-4.54, 0.0, 3.8, 3.8, 3.7], "optB88-vdW": [-4.08, 0.0, 3.8, 3.8, 3.7], "RPBE": [-2.51, 0.0, 3.8, 3.8, 3.7]}, {"step": "MoO2F2* → MoO2F* + F*", "rev-vdW-DF2": [-0.27, 0.45, 8.3, 9.2, 9.7], "r²SCAN+rVV10": [-0.36, 0.43, 8.5, 9.3, 9.9], "optB88-vdW": [-0.27, 0.42, 8.7, 9.4, 10.0], "RPBE": [-0.16, 0.48, 8.0, 8.9, 9.5], "bonds_at_the_saddle": "Mo–F 2.96 Å", "log10_prefactor": 13.1}, {"step": "MoO2F* → MoOF* + O*", "rev-vdW-DF2": [-0.43, 0.25, 10.0, 10.4, 10.8], "r²SCAN+rVV10": [-0.43, 0.22, 10.3, 10.7, 11.0], "optB88-vdW": [-0.46, 0.22, 10.3, 10.7, 11.0], "RPBE": [-0.49, 0.2, 10.5, 10.9, 11.1], "bonds_at_the_saddle": "Mo–O 2.97 Å", "log10_prefactor": 12.6}, {"step": "MoOF* → MoF* + O*", "rev-vdW-DF2": [-0.1, 0.67, 5.5, 6.8, 7.6], "r²SCAN+rVV10": [-0.15, 0.67, 5.6, 6.8, 7.7], "optB88-vdW": [-0.11, 0.65, 5.8, 7.0, 7.9], "RPBE": [-0.21, 0.56, 6.7, 7.7, 8.5], "bonds_at_the_saddle": "Mo–O 3.62 Å", "log10_prefactor": 12.7}, {"step": "MoF* → Mo* + F*", "rev-vdW-DF2": [0.16, 0.58, 6.5, 7.6, 8.3], "r²SCAN+rVV10": [0.12, 0.62, 6.1, 7.2, 8.0], "optB88-vdW": [0.13, 0.55, 6.8, 7.8, 8.5], "RPBE": [0.41, 0.72, 5.0, 6.3, 7.3], "bonds_at_the_saddle": "Mo–F 2.80 Å", "log10_prefactor": 12.7}, {"step": "Mo* → Mo(s)", "reaction_energy_eV": {"rev-vdW-DF2": -1.12, "r²SCAN+rVV10": -1.18, "optB88-vdW": -1.03, "RPBE": -0.99}}]}, {"dose": "(CH3)3CNH2", "sum": "0.24 (CH3)3CNH2(g) + 2 F* + 2 O* → 0.96 CO2(g) + 0.04 N2(g) + 0.16 NH3(g) + 0.08 H2O(g) + 2 HF(g)", "steps": [{"step": "(CH3)3CNH2(g) → (CH3)3CNH2*", "times": "0.24", "rev-vdW-DF2": [-1.34, 0.0, 5.0, 4.9, 4.9], "r²SCAN+rVV10": [-1.49, 0.0, 5.0, 4.9, 4.9], "optB88-vdW": [-1.4, 0.0, 5.0, 4.9, 4.9], "RPBE": [-0.36, 0.0, 4.2, 3.8, 3.5]}, {"step": "(CH3)3CNH2* → CH3C(CH2)(CH3)NH2* + H*", "times": "0.24", "rev-vdW-DF2": [-0.56, 0.64, 6.9, 7.8, 8.5], "r²SCAN+rVV10": [-0.65, 0.66, 6.7, 7.7, 8.3], "optB88-vdW": [-0.47, 0.72, 6.0, 7.1, 7.9], "RPBE": [-0.25, 0.87, 4.5, 5.8, 6.8], "bonds_at_the_saddle": "C–H 1.54 Å", "log10_prefactor": 13.4}, {"step": "CH3C(CH2)(CH3)NH2* → CH3C(CH)(CH3)NH2* + H*", "times": "0.24", "rev-vdW-DF2": [-0.63, 0.45, 9.7, 10.3, 10.7], "r²SCAN+rVV10": [-0.71, 0.45, 9.6, 10.3, 10.7], "optB88-vdW": [-0.58, 0.53, 8.9, 9.6, 10.1], "RPBE": [-0.49, 0.59, 8.2, 9.0, 9.7], "bonds_at_the_saddle": "C–H 1.52 Å", "log10_prefactor": 14.2}, {"step": "CH3C(CH)(CH3)NH2* → CH3C(C)(CH3)NH2* + H*", "times": "0.24", "rev-vdW-DF2": [-0.54, 0.41, 9.7, 10.3, 10.8], "r²SCAN+rVV10": [-0.64, 0.38, 10.1, 10.6, 11.0], "optB88-vdW": [-0.51, 0.46, 9.2, 9.9, 10.4], "RPBE": [-0.54, 0.4, 9.8, 10.4, 10.9], "bonds_at_the_saddle": "C–H 1.53 Å", "log10_prefactor": 13.9}, {"step": "CH3C(C)(CH3)NH2* → CH3C(C)CH3* + NH2*", "times": "0.24", "rev-vdW-DF2": [-0.61, 0.64, 7.4, 8.4, 9.2], "r²SCAN+rVV10": [-0.62, 0.64, 7.3, 8.4, 9.2], "optB88-vdW": [-0.65, 0.62, 7.5, 8.5, 9.3], "RPBE": [-0.59, 0.74, 6.2, 7.5, 8.4], "bonds_at_the_saddle": "C–N 1.96 Å", "log10_prefactor": 14.0}, {"step": "CH3C(C)CH3* → CH3C(C)CH2* + H*", "times": "0.24", "rev-vdW-DF2": [-0.69, 0.41, 9.3, 9.9, 10.3], "r²SCAN+rVV10": [-0.78, 0.37, 9.7, 10.2, 10.5], "optB88-vdW": [-0.59, 0.5, 8.3, 9.0, 9.6], "RPBE": [-0.48, 0.57, 7.6, 8.5, 9.1], "bonds_at_the_saddle": "C–H 1.45 Å", "log10_prefactor": 13.5}, {"step": "CH3C(C)CH2* → CH3C(C)CH* + H*", "times": "0.24", "rev-vdW-DF2": [-0.52, 0.45, 9.9, 10.5, 11.0], "r²SCAN+rVV10": [-0.63, 0.46, 9.8, 10.5, 11.0], "optB88-vdW": [-0.46, 0.48, 9.6, 10.3, 10.8], "RPBE": [-0.47, 0.43, 10.1, 10.7, 11.1], "bonds_at_the_saddle": "C–H 1.54 Å", "log10_prefactor": 14.5}, {"step": "CH3C(C)CH* → CH3CC* + CH*", "times": "0.24", "rev-vdW-DF2": [-0.83, 0.49, 7.7, 8.6, 9.2], "r²SCAN+rVV10": [-0.96, 0.48, 7.8, 8.6, 9.2], "optB88-vdW": [-0.84, 0.5, 7.6, 8.5, 9.1], "RPBE": [-0.83, 0.55, 7.1, 8.1, 8.7], "bonds_at_the_saddle": "C–C 1.89 Å", "log10_prefactor": 12.9}, {"step": "CH3CC* → CH2CC* + H*", "times": "0.24", "rev-vdW-DF2": [0.16, 0.7, 6.8, 7.9, 8.6], "r²SCAN+rVV10": [0.13, 0.73, 6.5, 7.7, 8.4], "optB88-vdW": [0.2, 0.78, 6.0, 7.2, 8.1], "RPBE": [0.28, 0.83, 5.4, 6.7, 7.6], "bonds_at_the_saddle": "C–H 1.63 Å", "log10_prefactor": 14.0}, {"step": "CH2CC* → CHCC* + H*", "times": "0.24", "rev-vdW-DF2": [-0.41, 0.58, 8.1, 8.9, 9.5], "r²SCAN+rVV10": [-0.52, 0.53, 8.6, 9.3, 9.8], "optB88-vdW": [-0.33, 0.69, 6.9, 8.0, 8.7], "RPBE": [-0.24, 0.74, 6.4, 7.5, 8.3], "bonds_at_the_saddle": "C–H 1.44 Å", "log10_prefactor": 14.0}, {"step": "CHCC* → C2* + CH*", "times": "0.24", "rev-vdW-DF2": [-0.85, 0.48, 8.3, 9.1, 9.8], "r²SCAN+rVV10": [-0.97, 0.49, 8.2, 9.1, 9.7], "optB88-vdW": [-0.89, 0.47, 8.4, 9.2, 9.8], "RPBE": [-0.89, 0.48, 8.3, 9.2, 9.8], "bonds_at_the_saddle": "C–C 1.95 Å", "log10_prefactor": 13.4}, {"step": "C2* → 2 C*", "times": "0.24", "rev-vdW-DF2": [0.13, 1.78, -5.2, -2.0, 0.3], "r²SCAN+rVV10": [0.1, 1.82, -5.6, -2.3, 0.1], "optB88-vdW": [0.21, 1.78, -5.1, -1.9, 0.4], "RPBE": [0.35, 1.74, -4.7, -1.5, 0.7], "bonds_at_the_saddle": "C–C 2.06 Å", "log10_prefactor": 13.7}, {"step": "2 NH2* → NH3* + NH*", "times": "0.08", "rev-vdW-DF2": [-0.09, 0.87, 5.2, 6.6, 7.5], "r²SCAN+rVV10": [-0.12, 0.88, 5.2, 6.6, 7.5], "optB88-vdW": [-0.07, 0.91, 4.8, 6.3, 7.3], "RPBE": [-0.16, 0.89, 5.0, 6.4, 7.4], "bonds_at_the_saddle": "N–H 1.19 Å, N–H 1.48 Å", "log10_prefactor": 14.3}, {"step": "NH2* + NH* → NH3* + N*", "times": "0.08", "rev-vdW-DF2": [0.63, 1.21, 1.3, 3.4, 4.8], "r²SCAN+rVV10": [0.65, 1.27, 0.7, 2.9, 4.4], "optB88-vdW": [0.62, 1.23, 1.2, 3.2, 4.7], "RPBE": [0.45, 1.15, 2.0, 3.9, 5.3], "bonds_at_the_saddle": "N–H 1.22 Å, N–H 1.45 Å", "log10_prefactor": 14.0}, {"step": "NH3* → NH3(g)", "times": "0.16", "rev-vdW-DF2": [1.12, 1.12, 4.3, 6.2, 7.5], "r²SCAN+rVV10": [1.21, 1.21, 3.3, 5.4, 6.8], "optB88-vdW": [1.12, 1.12, 4.3, 6.2, 7.4], "RPBE": [0.67, 0.67, 9.1, 10.2, 10.8], "log10_prefactor": 16.0}, {"step": "CH* → C* + H*", "times": "0.48", "rev-vdW-DF2": [-0.01, 1.11, 2.3, 4.2, 5.5], "r²SCAN+rVV10": [-0.03, 1.18, 1.5, 3.5, 4.9], "optB88-vdW": [0.04, 1.17, 1.6, 3.6, 5.0], "RPBE": [0.16, 1.24, 0.9, 3.0, 4.5], "bonds_at_the_saddle": "C–H 1.53 Å", "log10_prefactor": 13.9}, {"step": "F* + H* → HF*", "times": "2", "rev-vdW-DF2": [1.68, 1.78, -4.8, -1.6, 0.7], "r²SCAN+rVV10": [1.88, 1.99, -7.1, -3.4, -0.9], "optB88-vdW": [1.73, 1.84, -5.5, -2.2, 0.2], "RPBE": [1.46, 1.62, -3.2, -0.2, 1.9], "bonds_at_the_saddle": "F–H 1.16 Å", "log10_prefactor": 14.1}, {"step": "HF* → HF(g)", "times": "2", "rev-vdW-DF2": [0.32, 0.32, 10.9, 11.4, 11.7], "r²SCAN+rVV10": [0.41, 0.41, 9.9, 10.6, 11.0], "optB88-vdW": [0.32, 0.32, 10.8, 11.3, 11.6], "RPBE": [0.05, 0.05, 13.0, 13.1, 13.1], "log10_prefactor": 14.2}, {"step": "2 N* → N2*", "times": "0.04", "rev-vdW-DF2": [1.97, 2.59, -13.7, -8.9, -5.6], "r²SCAN+rVV10": [2.1, 2.78, -15.8, -10.7, -7.0], "optB88-vdW": [2.07, 2.63, -14.1, -9.3, -5.8], "RPBE": [2.01, 2.6, -13.8, -9.0, -5.6], "bonds_at_the_saddle": "N–N 1.82 Å", "log10_prefactor": 13.8}, {"step": "N2* → N2(g)", "times": "0.04", "rev-vdW-DF2": [1.61, 1.61, -0.6, 2.4, 4.4], "r²SCAN+rVV10": [1.8, 1.8, -2.6, 0.7, 3.0], "optB88-vdW": [1.5, 1.5, 0.6, 3.3, 5.2], "RPBE": [0.78, 0.78, 8.3, 9.7, 10.6], "log10_prefactor": 16.5}, {"step": "C* + O* → CO*", "times": "0.96", "rev-vdW-DF2": [1.73, 2.56, -13.8, -9.0, -5.7], "r²SCAN+rVV10": [1.88, 2.79, -16.1, -11.0, -7.4], "optB88-vdW": [1.71, 2.54, -13.5, -8.8, -5.5], "RPBE": [1.4, 2.42, -12.3, -7.8, -4.7], "bonds_at_the_saddle": "C–O 1.88 Å", "log10_prefactor": 13.5}, {"step": "CO* + O* → CO2*", "times": "0.96", "rev-vdW-DF2": [1.47, 1.74, -5.9, -2.7, -0.4], "r²SCAN+rVV10": [1.56, 1.86, -7.2, -3.8, -1.3], "optB88-vdW": [1.51, 1.76, -6.1, -2.8, -0.5], "RPBE": [1.58, 1.77, -6.2, -2.9, -0.6], "bonds_at_the_saddle": "C–O 1.66 Å", "log10_prefactor": 12.6}, {"step": "CO2* → CO2(g)", "times": "0.96", "rev-vdW-DF2": [1.55, 1.55, 0.1, 3.0, 5.0], "r²SCAN+rVV10": [1.77, 1.77, -2.2, 1.0, 3.3], "optB88-vdW": [1.54, 1.54, 0.2, 3.1, 5.1], "RPBE": [0.58, 0.58, 10.5, 11.6, 12.3], "log10_prefactor": 16.7}, {"step": "H* + O* → OH*", "times": "0.16", "rev-vdW-DF2": [1.12, 1.76, -4.9, -1.6, 0.7], "r²SCAN+rVV10": [1.17, 1.86, -5.9, -2.5, 0.0], "optB88-vdW": [1.12, 1.82, -5.4, -2.1, 0.3], "RPBE": [1.11, 1.74, -4.6, -1.4, 0.8], "bonds_at_the_saddle": "O–H 1.16 Å", "log10_prefactor": 13.9}, {"step": "2 OH* → H2O* + O*", "times": "0.08", "rev-vdW-DF2": [0.32, 0.55, 8.0, 8.9, 9.5], "r²SCAN+rVV10": [0.41, 0.61, 7.4, 8.4, 9.1], "optB88-vdW": [0.34, 0.58, 7.7, 8.6, 9.2], "RPBE": [0.06, 0.52, 8.4, 9.2, 9.7], "bonds_at_the_saddle": "O–H 1.19 Å, H–O 1.23 Å", "log10_prefactor": 13.7}, {"step": "H2O* → H2O(g)", "times": "0.08", "rev-vdW-DF2": [0.68, 0.68, 8.4, 9.4, 10.2], "r²SCAN+rVV10": [0.79, 0.79, 7.2, 8.5, 9.3], "optB88-vdW": [0.69, 0.69, 8.3, 9.4, 10.1], "RPBE": [0.29, 0.29, 12.5, 12.9, 13.1], "log10_prefactor": 15.4}]}]}, "competing_reactions": {"fastest_steps_of_each_reactant_and_ligand": {"MoO2F2*": [{"step": "MoO2F2* → MoOF2* + O*, with no saddle by assumption", "note": "Many starts of MoO2F2* fell apart as they relaxed on the learned potential PET-MAD, so the simulation lets it split and rejoin with no saddle, beside any path that has one. DFT didn't test that.", "reaction_energy_eV": {"rev-vdW-DF2": -0.38, "r²SCAN+rVV10": -0.44, "optB88-vdW": -0.4, "RPBE": -0.38}}, {"step": "MoO2F2* → MoOF2* + O*", "rev-vdW-DF2": [-0.38, 0.22, 10.5, 10.9, 11.2], "r²SCAN+rVV10": [-0.44, 0.19, 10.8, 11.2, 11.4], "optB88-vdW": [-0.4, 0.18, 10.9, 11.2, 11.4], "RPBE": [-0.38, 0.19, 10.8, 11.2, 11.4], "bonds_at_the_saddle": "Mo–O 2.65 Å", "log10_prefactor": 12.8}, {"step": "MoO2F2* → MoO2F* + F*", "values": "as above"}, {"step": "MoO2F2* → MoO2F2(g)", "rev-vdW-DF2": [4.05, 4.05, -24.8, -17.4, -12.2], "r²SCAN+rVV10": [4.54, 4.54, -30.0, -21.7, -15.9], "optB88-vdW": [4.08, 4.08, -25.1, -17.6, -12.4], "RPBE": [2.51, 2.51, -8.3, -3.8, -0.7], "log10_prefactor": 18.3}], "(CH3)3CNH2*": [{"step": "(CH3)3CNH2* → (CH3)3CNH* + H*", "rev-vdW-DF2": [-0.88, 0.67, 7.3, 8.3, 8.9], "r²SCAN+rVV10": [-0.97, 0.68, 7.2, 8.2, 8.9], "optB88-vdW": [-0.83, 0.75, 6.5, 7.6, 8.4], "RPBE": [-0.57, 0.92, 4.7, 6.1, 7.1], "bonds_at_the_saddle": "N–H 1.34 Å", "log10_prefactor": 14.2}, {"step": "(CH3)3CNH2* → CH3C(CH2)(CH3)NH2* + H*", "values": "as above"}, {"step": "(CH3)3CNH2* → (CH3)3CNH2(g)", "rev-vdW-DF2": [1.34, 1.34, 3.3, 5.6, 7.2], "r²SCAN+rVV10": [1.49, 1.49, 1.7, 4.3, 6.1], "optB88-vdW": [1.4, 1.4, 2.7, 5.1, 6.8], "RPBE": [0.36, 0.36, 13.0, 13.1, 13.1], "log10_prefactor": 17.4}]}, "the_precursor_alone": {"about": "One dose and purge of the precursor on the clean face at 400 °C, in rev-vdW-DF2's simulation.", "gases_given_off_less_taken_up_per_nm2": {"MoO2F2(g)": -9.6, "MoOF4(g)": 4.5, "MoOF3(g)": 0.37, "MoF5(g)": 0.014}, "left_on_each_nm2": {"O*": 14}, "doubt": "For its gases to leave at 400 °C, the model's crowding has to weaken their binding: MoOF4's by at least 1.1 eV and MoOF3's by at least 1.5 eV. On a real face they may stay, or react in another way.", "one_of_its_routes": "MoO2F2(g) → 1/2 Mo(s) + 1/2 MoOF4(g) + 3/2 O*", "steps": [{"step": "MoO2F2(g) → MoO2F2*", "values": "as above"}, {"step": "MoO2F2* → MoOF2* + O*, with no saddle by assumption", "values": "as above"}, {"step": "MoOF2* → MoF2* + O*", "times": "1/2", "rev-vdW-DF2": [-0.71, 0.24, 9.9, 10.3, 10.6], "r²SCAN+rVV10": [-0.76, 0.24, 9.9, 10.4, 10.7], "optB88-vdW": [-0.73, 0.22, 10.1, 10.5, 10.8], "RPBE": [-0.63, 0.23, 10.0, 10.4, 10.7], "bonds_at_the_saddle": "Mo–O 2.72 Å", "log10_prefactor": 12.4}, {"step": "MoF2* → MoF* + F*", "times": "1/2", "rev-vdW-DF2": [0.3, 0.93, 4.0, 5.7, 6.9], "r²SCAN+rVV10": [0.25, 0.94, 3.9, 5.6, 6.8], "optB88-vdW": [0.3, 0.93, 4.0, 5.7, 7.0], "RPBE": [0.15, 0.79, 5.5, 6.9, 8.0], "bonds_at_the_saddle": "Mo–F 2.29 Å", "log10_prefactor": 13.9}, {"step": "MoF* → Mo* + F*", "times": "1/2", "values": "as above"}, {"step": "MoOF2* + F* → MoOF3*", "times": "1/2", "rev-vdW-DF2": [0.16, 0.6, 5.6, 6.7, 7.5], "r²SCAN+rVV10": [0.23, 0.61, 5.5, 6.6, 7.5], "optB88-vdW": [0.16, 0.58, 5.9, 6.9, 7.7], "RPBE": [0.0, 0.64, 5.2, 6.4, 7.2], "bonds_at_the_saddle": "Mo–F 2.38 Å", "log10_prefactor": 12.0}, {"step": "MoOF3* + F* → MoOF4*, with no saddle by assumption", "times": "1/2", "note": "Many starts of MoOF4* fell apart as they relaxed on the learned potential PET-MAD, so the simulation lets it split and rejoin with no saddle, beside any path that has one. DFT didn't test that.", "reaction_energy_eV": {"rev-vdW-DF2": 0.59, "r²SCAN+rVV10": 0.57, "optB88-vdW": 0.61, "RPBE": 0.79}}, {"step": "MoOF4* → MoOF4(g)", "times": "1/2", "rev-vdW-DF2": [3.61, 3.61, -20.1, -13.5, -8.9], "r²SCAN+rVV10": [4.19, 4.19, -26.3, -18.6, -13.3], "optB88-vdW": [3.7, 3.7, -21.1, -14.4, -9.7], "RPBE": [2.01, 2.01, -3.1, 0.5, 3.0], "log10_prefactor": 18.2}, {"step": "Mo* → Mo(s)", "times": "1/2", "values": "as above"}]}, "by_thermodynamics": {"about": "Each reactant's most favourable overall reaction by itself or with the film, whatever its rate, among the calculated solids and this network's gases, by rev-vdW-DF2's free energy at 300 °C.", "MoO2F2": {"reaction": "1/4 Mo(s) + MoO2F2(g) → 3/4 MoO2(s) + 1/2 MoOF4(g)", "electronic energy, and free energy at 200, 300 and 400 °C with each gas at 1 bar, in eV": {"rev-vdW-DF2": [-1.27, -0.66, -0.54, -0.43], "r²SCAN+rVV10": [-1.52, -0.92, -0.8, -0.68], "optB88-vdW": [-1.39, -0.78, -0.66, -0.55], "RPBE": [-0.26, 0.34, 0.46, 0.58]}, "agreement": "The functionals disagree on the sign at 300 °C, where they differ by up to 1.26 eV, or 205% of its mean size."}, "(CH3)3CNH2": {"reaction": "10 Mo(s) + (CH3)3CNH2(g) → 4 Mo2C(s) + Mo2N(s) + 11/2 H2(g)", "electronic energy, and free energy at 200, 300 and 400 °C with each gas at 1 bar, in eV": {"rev-vdW-DF2": [-1.01, -4.74, -5.25, -5.78], "r²SCAN+rVV10": [-0.18, -3.91, -4.42, -4.95], "optB88-vdW": [-0.9, -4.63, -5.13, -5.66], "RPBE": [0.59, -3.14, -3.65, -4.18]}, "agreement": "The functionals agree on the sign at 300 °C, where they differ by up to 1.60 eV, or 35% of its mean size."}}, "decomposition_in_the_gas": {"method": "Single points in Gaussian bases in our DFT code, on PBE0-D3(BJ) structures, for the single steps that a search with the learned potential OrbMol-v2 found likeliest. Saddles have transition-state theory's rates, and bonds that break without one a ceiling, from rejoining at every collision. The rates are for 10 Pa of the vapour in 100 Pa of N2, and are forward ones alone, so less is lost where the products rejoin. Surfaces, chains and routes of several steps aren't counted, and can be far faster. Against 5 measured rates of silanes' and aluminium alkyls' eliminations at high pressure, the rates were off by a mean factor of 18.1 in ωB97M-V, 19.8 in PBE0-D3(BJ) and 86.0 in r²SCAN-D4. As free-energy barriers, in ωB97M-V, 8 differences between them of over 0.2 eV (0.68 on average) were 29% off, and 100% had the right sign. So ωB97M-V missed our pass mark (tenfold, with differences under 50% off and 85% right in sign). No transition metal's rate was checked, nor the slowing at low pressure. These rates aren't in the simulation.", "MoO2F2": {"fastest_at_400_°C": "MoO2F2 → MoO2F + F", "log10 of a ceiling on the calculated channels' forward rate per second at 200, 300 and 400 °C": {"ωB97M-V": [-42.4, -32.4, -25.4], "PBE0-D3(BJ)": [-42.2, -32.2, -25.2], "r²SCAN-D4": [-44.9, -34.4, -27.0], "ωB97M(2)": [-42.9, -32.7, -25.7], "CCSD(T)": [-42.1, -32.1, -25.1]}}, "(CH3)3CNH2": {"fastest_at_400_°C": "(CH3)3CNH2 → CH3C(CH3)NH2 + CH3", "log10 of a ceiling on the calculated channels' forward rate per second at 200, 300 and 400 °C": {"ωB97M-V": [-17.9, -11.6, -7.0], "PBE0-D3(BJ)": [-16.1, -9.9, -5.6], "r²SCAN-D4": [-13.8, -7.9, -3.9], "ωB97M(2)": [-18.6, -12.3, -7.6], "CCSD(T)": [-18.3, -11.8, -7.1]}}}}, "simulated_growth": {"about": "Simulated every 25 °C. Growth is the metal's atoms a nm² in the last cycle, and counts from 0.15. It's unlimited, as in chemical vapour deposition, if it's over 30 or if a dose of the precursor by itself still deposits over a quarter as much after 200 to 1,900 s of it, on the shared steps, which lack any traps or routes that this cycle's add. That deposit may then still be changing, by tenfold or more. What one reactant deposits otherwise is named at about that share, and etching is a net loss of the metal. Such rates assume an endless supply of gas. Self-limited growth needn't be saturated, since the cycle may clear the residues that stop a reactant by itself. A window is where growth is self-limited, the metal's share of the deposit is within 9 at.% of the film's, the precursor doesn't go on depositing with its residues, and no foreign solid is named. One is named only if it's favoured at the end of every dose (in unlimited growth, of the precursor's), among the elements and the incomplete set of compounds, nearly all binary, that were calculated. The face also has to hold over one atom a nm² of each of its foreign elements, even if only in whole ligands, so a solid may be favoured within a window too. Of several, the one that gains most for each of its atoms is named, though another may be more stable. All four functionals put every checked deposition from a halide, a carbonyl or RuO4 too far uphill, by about half of its enthalpy's mean size, so a lack of growth, or etching, may be false even where they agree.", "doubt": "Near or below the simulated amounts of O*, DFT's layers rebuild the face or react, so their saturation is unsure, and a real face may go on reacting.", "rev-vdW-DF2": {"outcomes": {"50 to 200 °C": "no growth of Mo", "225 to 650 °C": "no growth of Mo, with solid MoO2 favoured"}, "°C": [100, 150, 200, 250, 300, 350, 400], "Mo in a cycle": [0, 0.0089, 0, 0, 0, 0, 0], "Mo from the precursor alone": [0, 0.013, 0, 0, 0, 0, 0], "at_400_°C_where_the_cycles_give_no_growth": {"left_on_each_nm2": {"O*": 14}}}, "r²SCAN+rVV10": {"outcomes": {"50 to 225 °C": "no growth of Mo", "250 to 650 °C": "no growth of Mo, with solid MoO2 favoured"}, "°C": [100, 150, 200, 250, 300, 350, 400], "Mo in a cycle": [0, 0, 0, 0, 0, 0, 0], "Mo from the precursor alone": [0, 0, 0.015, 0, 0, 0, 0], "at_400_°C_where_the_cycles_give_no_growth": {"left_on_each_nm2": {"O*": 14}}}, "optB88-vdW": {"outcomes": {"50 to 175 °C": "no growth of Mo", "200 to 650 °C": "no growth of Mo, with solid MoO2 favoured"}, "°C": [100, 150, 200, 250, 300, 350, 400], "Mo in a cycle": [0, 0.0056, 0, 0, 0, 0, 0], "Mo from the precursor alone": [0, 0.007, 0.0098, 0, 0, 0, 0], "at_400_°C_where_the_cycles_give_no_growth": {"left_on_each_nm2": {"O*": 14}}}, "RPBE": {"outcomes": {"50 to 525 °C": "no growth of Mo", "550 to 650 °C": "etching"}, "°C": [100, 150, 200, 250, 300, 350, 400], "Mo in a cycle": [0, 0, 0, 0, 0, 0, 0], "Mo from the precursor alone": [0.0082, 0, 0, 0, 0, 0, 0], "still_changing_in_the_last_cycle": "50 °C", "at_400_°C_where_the_cycles_give_no_growth": {"left_on_each_nm2": {"O*": 14}}}, "rev-vdW-DF2, if every adsorbate crowds every other": {"50 to 200 °C": "no growth of Mo", "225 to 650 °C": "no growth of Mo, with solid MoO2 favoured"}, "rev-vdW-DF2, if a metal atom can join or leave the film with one halogen, as at a kink": {"50 to 200 °C": "no growth of Mo", "225 to 625 °C": "no growth of Mo, with solid MoO2 favoured", "650 °C": "no growth of Mo"}}, "one_simulated_cycle": {"about": "Cycle 100 of rev-vdW-DF2's simulation at 400 °C, on each nm². Only the largest amounts are given.", "doses": [{"dose": "MoO2F2", "gases_given_off_less_taken_up": {}, "left_after_its_purge": {"O*": 14}}, {"dose": "(CH3)3CNH2", "gases_given_off_less_taken_up": {}, "left_after_its_purge": {"O*": 14}}]}, "simulated_window_up_to_400_°C": {"rev-vdW-DF2": "none", "r²SCAN+rVV10": "none", "optB88-vdW": "none", "RPBE": "none", "agreement": "No functional has one.", "rev-vdW-DF2, if every adsorbate crowds every other": "none", "rev-vdW-DF2, if a metal atom can join or leave the film with one halogen, as at a kink": "none"}}